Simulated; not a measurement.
{"formula": "Sr2MgBr6", "space_group": "P2_1/c", "property": "Bader charges", "method": {"name": "r²SCAN+rVV10, with Bader's analysis of the density", "program": "our DFT code", "known_error": "In our tests on over 100 crystals, our DFT code's and VASP's mean charges of an element differed by 0.01 e in the median, and by about 0.3 e at most, in perchlorates, where our DFT code's match a calculation with all the electrons."}, "notes": ["A Bader charge is not an oxidation state: in a salt it's usually smaller, and in an alloy it also counts how the atoms share the space.", "Our own script averages the atoms' charges, and gives any maximum of the density on a bond between two like atoms of a non-metal or metalloid to those atoms.", "The remaining notes are on the crystal's structure and ground state.", "The gap of a halide in r²SCAN+rVV10 is typically 25 to 35% too narrow, by our tests."], "structure": {"cell": {"a": 6.84, "b": 7.854, "c": 11.88, "beta": 123.97}, "sites": [["Sr", "4e", 0.2866, 0.1089, 0.7469], ["Mg", "2a", 0, 0, 0], ["Br", "4e", 0.135, 0.0284, 0.2534], ["Br", "4e", 0.2185, 0.6949, 0.0562], ["Br", "4e", 0.3816, 0.1706, 0.0573]], "relaxed_in": "r²SCAN+rVV10", "starting_structure": "a calculated one from the Alexandria database"}, "values": {"mean_charges_e": {"Sr": 1.61, "Mg": 1.71, "Br": -0.82}, "mean_basin_volumes_Å3": {"Sr": 19.2, "Mg": 5.8, "Br": 36.7}}, "ground_state": {"method": "r²SCAN+rVV10", "program": "our DFT code", "energy_above_hull_meV_per_atom": 0, "magnetic_order": "none"}, "run_times": {"this_property": ["Our DFT code, r²SCAN+rVV10 single point with Bader charges (18 atoms, 72 k-points): 15 s on 16 vCPUs (Intel Xeon)."]}}